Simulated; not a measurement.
{"formula": "Lu2O3", "space_group": "Ia-3", "property": "surface energy and band edges", "of": {"face": "(1 1 0)", "terminations": ["O, with LuO at 0.08 Å beneath it as cut", "Lu4O6, with O at 1.51 Å beneath it as cut"]}, "method": {"name": "r²SCAN on a slab, with HSE06 for the band edges that are marked so", "program": "dft", "known_error": "In our tests on ten faces, ionisation energies were on average 0.4 eV off in HSE06 and 0.8 in r²SCAN, and up to 1.1 and 1.7 too low (MgO), and seven faces' affinities 0.3 and 0.4 eV off on average, and up to 0.9 and 1.2; the surface energy is untested."}, "notes": ["The band edges are the crystal's own, and leave out the face's states in the gap, which either side may hold.", "The cut breaks 15.8 Lu–O (2.19 to 2.29 Å) bonds per nm², for the two new faces together.", "The slab's two sides differ, so its energy and stress are their means, and any pair of numbers is in the order of the terminations.", "The slab is bare and stoichiometric. A learned potential (PET-OMat) chose its cut and starting positions, from which r²SCAN relaxed it, with its middle held. A reconstruction may have been missed.", "The remaining notes are on the crystal's structure and ground state.", "The gap in r²SCAN is typically 20 to 30% too narrow, by our tests."], "caution": "The crystal's structure or ground state is in some doubt; see the notes after the results.", "structure": {"cell": {"a": 10.358}, "sites": [["Lu", "8a", 0, 0, 0], ["Lu", "24d", 0.2831, 0, 0.25], ["O", "48e", 0.0975, 0.1417, 0.6298]], "relaxed_in": "r²SCAN", "starting_structure": "a calculated one from the Materials Project", "slab": {"atoms": 120, "thickness_A": 22.0, "surface_cell": {"a": 8.97, "b": 8.97, "gamma": 109.5}}}, "values": {"mean_surface_energy_J_per_m2": 1.48, "ionisation_energy_eV": [5.21, 5.0], "electron_affinity_eV": [1.12, 0.91], "ionisation_energy_hse06_eV": [6.1, 5.9], "electron_affinity_hse06_eV": [0.75, 0.54], "filled_surface_states_above_valence_top_eV": 0.29, "empty_surface_states_below_conduction_bottom_eV": 0.63, "mean_tensile_surface_stress_averaged_over_directions_N_per_m": 0.4, "outer_atoms_move_out_from_slab_middle_A": [{"O": -0.05}, {"Lu": {"least": -0.2, "greatest": -0.09}, "O": {"least": -0.2, "greatest": 0.08}}]}, "measured": ["Measured on Lu2O3 (Ia-3): electron affinity 2 eV."], "ground_state": {"method": "r²SCAN", "program": "dft", "energy_above_hull_meV_per_atom": 0, "magnetic_order": "none"}, "notes_on_the_results": {"notes": ["The remaining notes are on the crystal's structure and ground state.", "Learned potentials relaxed some other structures of this formula and put them higher, and DFT didn't calculate them, so one may still be lower."]}, "run_times": {"this_property": ["The learned potential PET-OMat, first guess at the structure, which DFT may not use (40 atoms): 9 s on 4 vCPUs (AMD EPYC).", "The learned potential PET-OMat, screening and relaxations of candidate slabs, 3 runs: from 80 s (at most 128 atoms, 1 face) to 2.8 min (at most 198 atoms, 4 faces) on 16 vCPUs, summing to 6.5 min.", "r²SCAN relaxation in a fixed cell, 3 runs (4 k-points, cell with vacuum, 4 steps): from 11 min (120 atoms) to 14 min (80 atoms) on 16 vCPUs, summing to 38 min.", "r²SCAN relaxation in a fixed cell (240 atoms, 4 k-points, cell with vacuum, 5 steps): 30 min on 32 vCPUs (AMD EPYC).", "r²SCAN single point, 7 runs: from 34 s (40 atoms, 36 k-points) to 61 min (240 atoms, 4 k-points, cell with vacuum) on 16 vCPUs, summing to 1.7 h.", "r²SCAN single point (40 atoms, 36 k-points): 86 s on 4 vCPUs (AMD EPYC).", "r²SCAN single point with band energies (240 atoms, 4 k-points, bands at 6 k-points, cell with vacuum): 30 min on 32 vCPUs (Intel Xeon).", "r²SCAN single point with band energies (120 atoms, 9 k-points, bands at 20 k-points, cell with vacuum): 73 min on 16 vCPUs (AMD EPYC).", "r²SCAN single point with band energies (40 atoms, 3×3×3 k-mesh, bands at 1 k-point): 34 s on 4 vCPUs (AMD EPYC).", "HSE06 single point (40 atoms, 3×3×3 k-mesh): 1.8 min on 16 vCPUs (AMD EPYC).", "HSE06 single point (80 atoms, 4 k-points, cell with vacuum): 60 min on 32 vCPUs (Intel Xeon).", "Together these used 123 vCPU-hours.", "These runs were for 2 cuts of its faces together."]}}